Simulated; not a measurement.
{"formula": "Sr2Sc2Si2O", "space_group": "I4/mmm", "property": "core-level shift in X-ray photoemission", "of": {"line": "Sc 2p", "reference": "scandium, in space group 194"}, "method": {"name": "r²SCAN without spin–orbit coupling, with a core electron lifted to the Fermi level on one atom in a supercell of 63 atoms, and the valence electrons relaxed (ΔSCF). Our own script subtracts the reference crystal's result", "program": "VASP 6.6.1", "known_error": "In our tests on 43 lines of metals it missed the measured shifts by 0.3 eV on average, and Pd's and Pt's in intermetallics were about 0.6 too high."}, "notes": ["A positive shift is a higher binding energy than the reference's. The initial-state part is from the level's depth in the ground state, and the screening part is positive where the hole is screened less well than in the reference. Satellites, vibrations and surfaces are left out.", "The level's depth is from the crystal's own cell, and the screening part from two runs of the supercell with the same settings, with the hole and without. There the hole's atom is a species of its own, and the others may have softer PAW files.", "The reference was calculated at its measured structure."], "caution": "The crystal's structure or ground state is in some doubt; see the notes after the results.", "structure": {"cell": {"a": 4.388, "c": 16.301}, "sites": [["Sr", "4e", 0, 0, 0.17], ["Sc", "4c", 0, 0.5, 0], ["Si", "4e", 0, 0, 0.3839], ["O", "2a", 0, 0, 0]], "relaxed_in": "r²SCAN", "starting_structure": "a guess, made by putting other elements into another crystal's structure, and relaxing or resizing it with learned potentials"}, "values": {"binding_energy_from_the_fermi_level_eV": 399.19, "binding_energy_shift_eV": 0.89, "initial_state_part_eV": 0.54, "screening_part_eV": 0.34, "counted_from": "the Fermi level", "reference_counted_from": "the Fermi level"}, "ground_state": {"method": "r²SCAN", "program": "our DFT code", "energy_above_hull_meV_per_atom": 0, "magnetic_order": "none"}, "notes_on_the_results": {"notes": ["The remaining notes are on the crystal's structure and ground state.", "The ground state's bands, in r²SCAN, touch or overlap only slightly, and that functional can close a real gap."]}, "run_times": {"this_property": ["VASP, r²SCAN ground state with its core levels, 2 runs: 26 s (2 atoms, 5,200 k-points) and 44 s (7 atoms, 576 k-points) on 16 vCPUs.", "VASP, r²SCAN ΔSCF core-level binding energy from a ground state and a core-hole run, 2 runs: 11 min (36 atoms, 48 k-points) and 11 min (63 atoms, 16 k-points) on 16 vCPUs.", "Together these used 6.2 vCPU-hours.", "Its runs, timed or not, include those on its reference."]}}